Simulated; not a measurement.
{"formula": "Mg6InGa2", "space_group": "Immm", "property": "Bader charges", "method": {"name": "r²SCAN, with Bader's analysis of the density", "program": "our DFT code", "known_error": "In our tests on over 100 crystals, our DFT code's and VASP's mean charges of an element differed by 0.01 e in the median, and by about 0.3 e at most, in perchlorates, where our DFT code's match a calculation with all the electrons."}, "notes": ["Sites are numbered by element in the order of the structure's list, and are given only where an element's atoms differ by 0.05 e or more.", "A Bader charge is not an oxidation state: in a salt it's usually smaller, and in an alloy it also counts how the atoms share the space.", "Our own script averages the atoms' charges, and gives any maximum of the density on a bond between two like atoms of a non-metal or metalloid to those atoms.", "Electrons between the atoms, as in an electride, count as an atom's unless the density has a maximum there."], "values": {"mean_charges_e": {"Mg": 1.35, "In": -2.91, "Ga": -2.59}, "charges_of_unlike_sites_e": {"Mg1": 1.31, "Mg2": 1.32, "Mg3": 1.42, "In1": -1.78, "In2": -4.03, "Ga1": -2.52, "Ga2": -2.66}, "mean_basin_volumes_Å3": {"Mg": 9.5, "In": 54.2, "Ga": 40.7}}, "structure": {"cell": {"a": 8.805, "b": 8.781, "c": 9.953}, "sites": [["Mg", "8l", 0, 0.2074, 0.2494], ["Mg", "8m", 0.2906, 0, 0.3253], ["Mg", "8n", 0.2849, 0.1951, 0], ["In", "2a", 0, 0, 0], ["In", "2c", 0.5, 0.5, 0], ["Ga", "4g", 0, 0.346, 0], ["Ga", "4j", 0.5, 0, 0.1257]], "relaxed_in": "r²SCAN", "starting_structure": "a calculated one from the Alexandria database"}, "ground_state": {"method": "r²SCAN", "program": "our DFT code", "energy_above_hull_meV_per_atom": 40, "magnetic_order": "none"}, "run_times": {"this_property": ["Our DFT code, r²SCAN single point with Bader charges (18 atoms, 256 k-points): 22 s on 16 vCPUs (Intel Xeon)."]}}